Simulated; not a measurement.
{"material": "amorphous Ge₃₅Te₅₂S₁₃", "family": "selector and phase-change alloys", "design": {"base": "Te", "second": "Ge", "second_percent": 35, "third": "S", "third_percent": 13, "fourth": null, "fourth_percent": 0}, "nominal_atomic_percent": {"Ge": 35.0, "S": 13.0, "Te": 52.0}, "method": "A learned potential (a NEP) cooled 6 melts of about 100 atoms (starting temperature 1200 K) at 0.7 K/ps, under 0.3 GPa, and another, PET-MAD, annealed them. r²SCAN+rVV10 then relaxed each glass's atoms and volume at 0 K. The melts were cooled under a load, which was chosen to bring six trial glasses near their measured densities. So fast a quench leaves more disorder than a real glass has, and the composition may really crystallise or unmix. The cells were relaxed in r²SCAN+rVV10 at one k-point, without spin, first by VASP and then more tightly by our DFT code, which moved a cell's atoms by up to 0.32 Å. The density, the neighbours, the spectrum and HSE06's levels are our DFT code's, of the cells as it left them. The moduli, the formation energy and any dielectric constant are VASP's, of the cells as VASP had left them. A cell counts as relaxed if no force is over 0.15 eV/Å. A learned potential proposes how the ions follow a strain or a field, and directions in which it slides are pinned. That can leave one cell's modulus a fifth too high. The moduli are Voigt's averages, an upper bound. Neighbours are counted within 0.4 Å of the sum of their covalent radii but not across four-membered rings, and their means are over the atoms. The mean bond length averages each kind of bond's median. The formation energy is from the elements' crystals and molecules, whose runs had their own cutoff and k-meshes, with no correction. The electrons' responses are plain r²SCAN's. The spectrum is our DFT code's, of independent electrons on a 2×2×2 mesh, with the empty bands raised by HSE06's shift. Tauc's line is fitted where α is 100,000 to 400,000 per cm. The index is at 1550 nm, from that spectrum alone. The index leaves out the defects' absorption, below the Tauc gap or under 0.25 eV in r²SCAN. A nearly gapless cell's index can be a fifth from the others'. The gap between a cell's HSE06 levels is left out where its gap at Γ in r²SCAN+rVV10 is under 0.25 eV, as such a cell may have a lower state with spin. In plain r²SCAN the mean gap of the cells whose HSE06 gaps are given is 0.56 eV at Γ, but 0.42 eV on the spectrum's mesh, so a gap at Γ can overstate a cell's band gap.", "check_against_measurements": {"summary": "Against measurements on chalcogenide films and glasses, this method's mean error, and its root-mean-square error in a change, were: density 3% low and 4% (32 cases, and 1 with no value); Young's modulus 14% low and 20% (32 cases); index 7% high and 11% (18 cases); dielectric constant κ 4% high and 24% (8 cases, and 2 with no value); Tauc gap 22% low and 29% (27 cases). Over amorphous materials of all sorts, they were 1% high and 2% for 50 bond lengths, and 1% high and 13% for 53 coordination numbers. Between like materials the Tauc gap did no better than predicting no change. There were too few cases to judge dielectric constant κ. No formation energy or thermal conductivity was compared. The check didn't have our DFT code's relaxation, spectra and levels, so the errors with those are untested.", "properties": {"density": {"bar": "met", "least_change_taken_as_resolved": "10%"}, "Young's modulus": {"bar": "missed, with an error in a change of 20%, against a bar of 13% and 44% for predicting no change", "least_change_taken_as_resolved": "22%"}, "refractive index": {"bar": "missed, with an error in a change of 11%, against a bar of 3.5% and 22% for predicting no change", "least_change_taken_as_resolved": "13%"}, "mean bond length": {"bar": "missed, with an error in a change of 2.7% among films, against a bar of 2% and 22% for predicting no change", "least_change_taken_as_resolved": "4%"}, "mean coordination number": {"bar": "missed, with an error in a change of 13% (15% among films), against a bar of 10% and 69% for predicting no change", "least_change_taken_as_resolved": "17%"}}, "failed": {"Tauc gap, between like materials": "an error in a change of 29%, against a bar of 9% and 24% for predicting no change"}}, "density_g_per_cm3": {"mean": 5.011, "standard_error": 0.021, "cells": 6}, "youngs_modulus_gpa": null, "refractive_index": {"mean": 3.875, "standard_error": 0.033, "cells": 6}, "static_dielectric_constant": {"mean": 20.797, "standard_error": 0.087, "cells": 2}, "tauc_gap_ev": {"mean": 0.621, "standard_error": 0.035, "cells": 6}, "mean_coordination": {"mean": 2.69, "standard_error": 0.015, "cells": 6}, "mean_bond_length_angstrom": {"mean": 2.568, "standard_error": 0.002, "cells": 6}, "formation_energy_ev_per_atom": {"mean": -0.01, "standard_error": 0.002, "cells": 6}, "reuss_lower_bound_on_youngs_modulus_gpa": null, "neighbours": {"Ge": {"Ge": {"number": 0.314, "median_distance_angstrom": 2.51}, "S": {"number": 0.771, "median_distance_angstrom": 2.258}, "Te": {"number": 2.557, "median_distance_angstrom": 2.633}}, "S": {"Ge": {"number": 2.077, "median_distance_angstrom": 2.258}}, "Te": {"Ge": {"number": 1.721, "median_distance_angstrom": 2.633}, "Te": {"number": 0.474, "median_distance_angstrom": 2.806}}}, "spectrum": {"note": "Near and below the gap it includes the defect states that so fast a quench leaves. There one cell's transition can dominate, and so coarse a mesh can exaggerate it. Points that those lowest transitions dominate are left out.", "photon_energy_ev": [0.1, 1.1, 1.6, 2.1, 2.6, 3.1, 3.6], "epsilon_2": [0.0, 3.828, 8.985, 10.752, 10.761, 10.651, 10.863]}, "each_cells_hse06_gap_between_levels_at_gamma_ev": [0.88, 0.764, 0.889, null, 0.795, 0.95], "hse06_shift_of_the_spectrum_ev": 0.336, "each_cells_refractive_index": [3.827, 3.884, 3.996, 3.79, 3.844, 3.927], "notes_on_the_results": {"why_null": "Values of youngs_modulus_gpa and reuss_lower_bound_on_youngs_modulus_gpa that aren't known to be sound are left out.", "remarks": ["Cell 2 gave no response to a field. As VASP had left it, its Born charges missed their sum rule by over 0.1 e an atom, as a stalled run's can, and it is left out.", "Cell 4 gave no response to a field. As VASP had left it, its gap in r²SCAN is under 0.25 eV, which is too narrow for a finite field.", "HSE06's highest filled and lowest empty levels at Γ may be a defect's.", "HSE06's shift is how much further apart it puts the six levels on each side of the gap, on average, than r²SCAN does.", "Tauc's line is fitted to the cells' mean r²SCAN spectrum of independent electrons, raised by HSE06's shift, where α is 100,000 to 400,000 cm⁻¹.", "The cells that have a spectrum have a mean density of 5.011 g/cm³.", "These cells' mean spectrum absorbs at the index's wavelength (α is about 20,000 cm⁻¹), so that figure is the real part."]}, "run_times": ["melt and quench on a learned NEP in LAMMPS, and an anneal on PET-MAD-S 1.6, 6 runs (100 atoms): 744 to 1,467 s each on 4 vCPUs (AMD EPYC, Intel Xeon).", "r²SCAN+rVV10 relaxation in our DFT code, 6 runs (100 atoms): 61 to 151 s each on 8 vCPUs (AMD EPYC).", "r²SCAN optical spectrum and HSE06 levels in our DFT code, 6 runs (100 atoms): 95 to 262 s each on 16 vCPUs (AMD EPYC, Intel Xeon)."]}